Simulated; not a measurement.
{"film": "amorphous Ga–Zn oxide (Ga:Zn = 5:1)", "defect": "one added H", "method": "Plane-wave PAW DFT in VASP 6.6.1, with the potentials In_d, Ga_d_GW, Zn, O and H, at 450 eV, in a periodic amorphous cell of about 72 metal atoms, made self-consistent at the one k-point (¼, ¼, ¼). Each run begins with a rough one in PBEsol, which in a charged cell gives a BRMIX warning, as it starts from neutral atoms. Every run is a single point at a structure that r²SCAN relaxed in our DFT code, in a cell that a learned potential had quenched. A defect's structure is a minimum from a search about one site. It needn't be the lowest there, nor its charge the stable one. The cell has one defect for about 100 O, and a uniform background cancels any charge. Its O are matched to the perfect film's by the least movement, which also names any vacant site, and a distance from the defect is from the nearest of that site and its H. The O K edge is the absorption of X-rays by one O's 1s electron, in the dipole approximation, as the mean of three polarisations. The cell is made self-consistent, without spin, with a whole 1s electron or half of one taken from that O and from the cell, in the meta-GGA r²SCAN or LAK. With that density held, the empty levels are found at four special k-points. A line's energy is its level, plus the cost in total energy of the whole hole in the same functional, plus one constant for each method, which puts crystalline ZnO's highest peak at 537.6 eV, the median of seven published spectra, which span 1.1 eV. Lines are Gaussians, 1 eV wide at half height, and there are no vibrations or excitations of a second electron. Everything is for 528 to 548 eV. The edge is where the cross-section first reaches 0.25 Mb, the mean energy is weighted by it, and a peak is a maximum that stands out by 3% of the highest. An initial-state shift is the depth of r²SCAN's 1s level with no hole, less the mean in the perfect cell. For that, the levels of the half of the atoms that lie furthest from the defect are aligned with the perfect cell's. The O is the hydroxyl's, or at a vacancy the one within 4 Å whose level the vacancy changes most, up or down. It's compared with the O at the same site of the perfect film. A film's spectrum would be the mean over all its O. The initial-state shifts aren't corrected for the charged defect's periodic images or background. In, Ga and Zn count as bonded to O within 2.65, 2.35 and 2.5 Å, and to H within 2.45, 2.2 and 2.25, and H to O within 1.3.", "film's_making": "The film is modelled by 8 cubic, periodic and stoichiometric cells of 174 atoms, with no surface and no hydrogen of their own. A learned potential cooled each from a melt, at 10 K/ps from 1,900 to 700 K, at no pressure. r²SCAN relaxed the cells to zero pressure, though a cube keeps a shear stress of about 1 GPa, and aged them: it put a vacancy (neutral, and +2) or a proton at each O, or a hydride beside each metal atom, relaxed, undid that and relaxed again, and kept any form that was over 0.04 eV lower with no O–O or metal–metal bond. A wider search can still find lower ones. A sputtered or ALD film isn't made so, and its structure may differ.", "known_errors": "At three sites in r²SCAN with a whole hole, a 3×3×3 mesh in place of the four k-points changed the cross-section by 1% on average, and moved the edge and peaks by at most 0.1 eV, though a faint peak can come or go. No larger cell was tried, and no second code has repeated a spectrum.", "lab_check": "Six measured peaks of crystalline β-Ga₂O₃, In₂O₃ and Mg(OH)₂ were compared with our nearest ones. On the scale that we had fixed beforehand, from the highest peaks of ZnO and MgO, r²SCAN's with a whole hole were 1.0 eV off on average, or 30% of the peaks' spacing, which misses our bar of 15%. That matched different peaks of MgO, so after seeing the spectra we set the scale here on ZnO alone. On it the miss is 0.5 eV (15%) with a whole hole in either functional, which is no fresh test. Half a hole does as well on the oxides, but gives no separate first peak in the hydroxide. The heights weren't checked, and we found no measured spectrum of a film like these or of a defect.", "series": "O K edges: added H atoms in amorphous Ga–Zn oxide (Ga:Zn = 5:1)", "cell": {"name": "cell 6, site 129", "atoms_with_no_defect": "Ga60 Zn12 O102", "side_Å": 12.78, "film's_density_g/cm³": 5.2}, "charge": "+1", "hydrogen_is": "a hydroxyl", "atoms_within_4_Å_of_the_defect_or_described_below,_by_their_numbers_in_this_cell,_xyz_in_Å": "H 174: 0.00 0.00 0.00; O 95: -0.67 -0.15 -0.72; O 157: 1.20 0.76 0.89; Ga 37: 0.16 0.76 -2.19; Ga 16: -2.43 0.19 0.03; O 140: -0.26 -1.15 2.29; Ga 28: 0.41 0.52 2.62; O 120: 0.41 2.48 -1.43; Ga 12: 2.82 -0.08 0.73; Ga 25: 0.64 -2.50 1.50; Ga 47: 1.65 2.59 -0.01; O 122: -0.11 -3.09 -0.09; O 86: -2.24 2.16 0.09; O 117: 2.32 -1.93 0.92; O 129: 1.83 0.18 -2.61; O 152: -2.77 -1.73 -0.14; O 105: -2.81 0.07 1.89; Ga 46: -1.57 -2.76 -1.31; O 162: 0.52 3.21 1.34; O 80: -1.23 0.42 -3.39; Ga 59: -0.99 3.48 0.33; O 83: -0.89 1.74 3.27; O 169: 3.35 1.87 -0.22; O 167: 0.20 -2.90 -2.63; Zn 66: -2.21 -1.57 2.87", "O": "atom 95", "is": "a hydroxyl's O", "neighbours_(and_how_many_O_each_metal_has)": "Ga at 1.92 Å (4 O), Ga at 1.95 Å (5 O); H at 0.993 Å", "from_the_defect_Å": 0.99, "in_the_perfect_film": "Ga at 1.85 Å (4 O), Ga at 1.89 Å (5 O), Ga at 2.06 Å (6 O)", "moved_from_there_Å": 0.41, "initial-state_shift_in_r²SCAN_eV": 0.73, "of_which_the_change_from_the_perfect_film_eV": 1.16, "absorption_in_the_perfect_film": {"cross-section_in_Mb_at_every_0.5_eV_from_528_eV": {"r²SCAN, whole hole": "0.00 0.00 0.00 0.00 0.00 0.00 0.01 0.04 0.12 0.27 0.51 0.84 1.13 1.12 0.95 0.88 0.78 0.68 0.72 0.84 0.91 0.86 0.73 0.64 0.57 0.53 0.56 0.56 0.49 0.45 0.49 0.55 0.49 0.37 0.28 0.22 0.21 0.22 0.26 0.29 0.29", "r²SCAN, half a hole": "0.00 0.00 0.00 0.00 0.00 0.01 0.02 0.06 0.13 0.22 0.38 0.61 0.85 0.95 1.05 1.09 0.91 0.78 0.87 1.02 1.09 1.03 0.92 0.83 0.70 0.71 0.77 0.72 0.63 0.62 0.70 0.70 0.58 0.45 0.34 0.28 0.27 0.29 0.31 0.30 0.30", "LAK, whole hole": "0.00 0.00 0.00 0.00 0.00 0.00 0.01 0.05 0.13 0.28 0.52 0.84 1.10 1.10 0.95 0.87 0.77 0.68 0.74 0.83 0.85 0.80 0.69 0.61 0.53 0.49 0.52 0.54 0.48 0.44 0.49 0.54 0.48 0.36 0.27 0.22 0.21 0.22 0.26 0.28 0.28"}, "peaks_in_eV_(and_Mb)": {"r²SCAN, whole hole": "534.2 (1.16), 538.0 (0.91), 541.2 (0.57), 543.5 (0.55)", "r²SCAN, half a hole": "535.3 (1.10), 538.0 (1.09), 541.0 (0.77), 543.2 (0.72)", "LAK, whole hole": "534.2 (1.14), 537.8 (0.85), 541.4 (0.54), 543.5 (0.54)"}, "edge_eV": {"r²SCAN, whole hole": 532.45, "r²SCAN, half a hole": 532.6, "LAK, whole hole": 532.41}, "mean_energy_eV": {"r²SCAN, whole hole": 538.57, "r²SCAN, half a hole": 539.03, "LAK, whole hole": 538.53}}, "absorption_with_the_defect": {"cross-section_in_Mb_at_every_0.5_eV_from_528_eV": {"r²SCAN, whole hole": "0.00 0.00 0.00 0.00 0.00 0.00 0.00 0.00 0.00 0.00 0.02 0.07 0.19 0.42 0.69 0.88 0.91 0.84 0.85 1.08 1.41 1.52 1.40 1.22 1.08 0.87 0.72 0.71 0.72 0.60 0.44 0.38 0.38 0.35 0.31 0.30 0.27 0.26 0.25 0.24 0.24", "r²SCAN, half a hole": "0.00 0.00 0.00 0.00 0.00 0.00 0.00 0.00 0.00 0.01 0.04 0.09 0.18 0.31 0.47 0.65 0.72 0.66 0.65 0.74 0.91 1.13 1.38 1.48 1.41 1.26 1.02 0.99 1.20 1.14 0.83 0.68 0.60 0.50 0.45 0.40 0.36 0.34 0.31 0.29 0.28", "LAK, whole hole": "0.00 0.00 0.00 0.00 0.00 0.00 0.00 0.00 0.00 0.00 0.01 0.06 0.16 0.37 0.64 0.86 0.94 0.90 0.88 1.07 1.39 1.50 1.34 1.16 1.07 0.89 0.69 0.67 0.68 0.60 0.46 0.38 0.38 0.36 0.31 0.29 0.28 0.27 0.26 0.24 0.23"}, "peaks_in_eV_(and_Mb)": {"r²SCAN, whole hole": "535.8 (0.92), 538.4 (1.52)", "r²SCAN, half a hole": "535.9 (0.72), 539.5 (1.48), 542.2 (1.23)", "LAK, whole hole": "536.0 (0.94), 538.4 (1.50)"}, "edge_eV": {"r²SCAN, whole hole": 534.15, "r²SCAN, half a hole": 534.28, "LAK, whole hole": 534.23}, "mean_energy_eV": {"r²SCAN, whole hole": 539.58, "r²SCAN, half a hole": 540.4, "LAK, whole hole": 539.6}}, "change_from_the_perfect_film_eV": {"edge": {"r²SCAN, whole hole": 1.7, "r²SCAN, half a hole": 1.68, "LAK, whole hole": 1.82}, "mean energy": {"r²SCAN, whole hole": 1.01, "r²SCAN, half a hole": 1.38, "LAK, whole hole": 1.06}}, "run_times": ["r²SCAN ground state, with core levels and field gradients, in VASP, 2 runs (174 to 175 atoms): 408 to 1,602 s each on 16 vCPUs (AMD EPYC).", "r²SCAN single point with a core hole, and its absorption at that density, in VASP, 2 runs (174 to 175 atoms): 1,842 to 1,980 s each on 16 vCPUs (AMD EPYC, Intel Xeon).", "r²SCAN single point with half a core hole, and its absorption at that density, in VASP, 2 runs (174 to 175 atoms): 1,643 to 1,939 s each on 16 vCPUs (AMD EPYC).", "LAK single point with a core hole, and its absorption at that density, in VASP, 2 runs (174 to 175 atoms): 1,306 to 2,833 s each on 16 vCPUs (AMD EPYC, Intel Xeon).", "LAK ground state, with core levels and field gradients, in VASP, 2 runs (174 to 175 atoms): 816 to 1,058 s each on 16 vCPUs (AMD EPYC)."]}